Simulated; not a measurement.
{"formula": "LaRu2", "space_group": "Fd-3m", "property": "an error bar on a formation energy", "method": {"name": "BEEF-vdW's ensemble, starting from the crystal as relaxed in r²SCAN", "program": "VASP 6.6.1", "settings": {"compare": "elements"}, "run_in": "BEEF-vdW", "as_run": ["Energies in BEEF-vdW, by VASP. Each spread is one standard deviation over its ensemble of functionals, with the structures and densities held.", "The crystal was relaxed again in BEEF-vdW, from its ground state's magnetic order, and its volume grew by 2.4% and it lost its moments."], "by_quantity": ["formation energy: BEEF-vdW, with its ensemble's spread"], "in_general": "The crystal, its elements and competing phases are relaxed in BEEF-vdW, which has an ensemble of variants (Wellendorff et al., 2012). All variants are GGAs with the same dispersion, so their spread misses shared errors. Of our 124 nonmagnetic compounds, 65% had a measured enthalpy within one spread. BEEF-vdW's formation enthalpies averaged 0.18 eV per atom too shallow for insulators, 0.12 for carbides, nitrides and borides, and about right for intermetallics. VASP gives the energies, their parts, forces and stresses, and ASE makes the ensemble's members from the parts. Our own scripts step the structures to their minima, take differences between phases, and work out the members' spread and shares."}, "notes": ["Energies in BEEF-vdW, by VASP. Each spread is one standard deviation over its ensemble of functionals, with the structures and densities held.", "It wasn't set against any competing phase.", "All the ensemble's functionals are GGAs, so its spread leaves out what a U or exact exchange would do to d or f electrons with moments. Our 124 test compounds had no moments."], "values": {"formation_energy_in_BEEF-vdW_in_eV_per_atom": -0.135, "spread_of_the_formation_energy_over_BEEF-vdW's_ensemble_in_eV_per_atom": 0.115}, "structure": {"origin_choice": 2, "cell": {"a": 7.69}, "sites": [["La", "8a", 0.125, 0.125, 0.125], ["Ru", "16d", 0.5, 0.5, 0.5]], "relaxed_in": "r²SCAN", "starting_structure": "a measured one from the Crystallography Open Database"}, "notes_on_the_results": {"notes": ["The crystal was relaxed again in BEEF-vdW, from its ground state's magnetic order, and its volume grew by 2.4% and it lost its moments.", "Formation energy: −0.135 eV per atom, with a spread of 0.115, from double hcp La (space group P6_3/mmc) and hcp Ru (space group P6_3/mmc)."], "on_the_method": {"uncertainty_of_the_calculation": {"formation energy": "0.11 eV per atom"}}}, "run_times": {"this_calculation": ["VASP, BEEF-vdW single point, 4 runs (12 atoms): from 56 s (25 k-points, spin-polarised, light settings) to 8.1 min (242 k-points, spin-polarised) on 16 vCPUs (AMD EPYC), summing to 21 min.", "The learned potential PET-OMat, finite-difference Hessian to precondition DFT's relaxation (12 atoms): 7 s on 4 vCPUs (AMD EPYC).", "VASP, BEEF-vdW relaxation (12 atoms, 108 k-points, 4 steps): 6.3 min on 16 vCPUs (Intel Xeon).", "VASP, BEEF-vdW single point with its error ensemble, 3 runs: from 26 s (2 atoms, 4,719 k-points) to 3.4 min (12 atoms, 242 k-points) on 16 vCPUs, summing to 5.8 min.", "Together these used 8.9 vCPU-hours."]}}